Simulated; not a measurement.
{"formula": "LaRh2Al9", "space_group": "P6/mmm", "property": "plasma frequency and Fermi velocity", "method": {"name": "r²SCAN", "program": "The DFT code and BoltzTraP2 26.3.1", "known_error": "In our tests on 28 metals, its plasma frequencies missed the measured ones by 13% in the median and were mostly too high, most of all in the magnets Fe and FeSn, at 1.7 and 2.6 times the measured."}, "notes": ["BoltzTraP2 interpolated the bands from 3672 irreducible k-points. The sums over the Fermi surface are at 300 K, without spin–orbit coupling. The plasma frequency is Drude's, unscreened. All electrons are taken to have one mean free path λ, which isn't calculated. Correlations that make electrons heavier are left out."], "values": {"plasma_frequency_eV": 2.27, "rms_fermi_velocity_1e5_m_per_s": 3.6, "resistivity_times_mean_free_path_1e-16_ohm_m2": 40.2, "lowest_plasma_frequency_eV": 2.26, "highest_plasma_frequency_eV": 2.27, "resistivity_times_mean_free_path_along_best_axis_1e-16_ohm_m2": 38.6, "resistivity_times_mean_free_path_along_worst_axis_1e-16_ohm_m2": 44.0}, "structure": {"cell": {"a": 8.018, "c": 3.969}, "sites": [["La", "1a", 0, 0, 0], ["Rh", "2c", "1/3", "2/3", 0], ["Al", "3f", 0.5, 0, 0], ["Al", "6m", 0.2093, 0.4186, 0.5]], "relaxed_in": "r²SCAN", "starting_structure": "a calculated one from the Alexandria database"}, "ground_state": {"method": "r²SCAN", "program": "dft", "energy_above_hull_meV_per_atom": 63, "magnetic_order": "none"}, "notes_on_the_results": {"notes": ["The plasma frequency is 2.26 eV in the ab plane and 2.27 along c, with a root mean square of 2.27. On their own k-mesh, these sums have 0.28 states per eV and atom at the Fermi level.", "The resistivity times λ is 38.6 × 10⁻¹⁶ Ω m² in the ab plane and 44.0 along c, with a harmonic mean of 40.2.", "The remaining notes are on the crystal's structure and ground state.", "Another structure of this formula, one from Alexandria in space group I4_1/amd, lies 53 meV per atom below the crystal."]}, "run_times": {"this_property": ["r²SCAN single point with band energies (12 atoms, 250 k-points, bands at 49 k-points): 17 s on 4 vCPUs (Intel Xeon).", "r²SCAN single point with band energies, 12 runs (12 atoms, 250 k-points): from 6 s (bands at 320 k-points) to 63 s (bands at 1,344 k-points) on 16 vCPUs, summing to 4.8 min.", "BoltzTraP2, band interpolation and Boltzmann transport, 5 runs (12 atoms, 8 bands): from 4 s (49 irreducible k-points) to 16 s (1,344 irreducible k-points) on 4 vCPUs (AMD EPYC), summing to 36 s.", "BoltzTraP2, band interpolation and Boltzmann transport (12 atoms, 8 bands, 3,672 irreducible k-points): 70 s on 32 vCPUs (AMD EPYC).", "Together these used 2.0 vCPU-hours."]}}